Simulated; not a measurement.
{"formula": "CuGa2Se4", "space_group": "P-42m", "property": "orbital make-up of the electronic states", "method": {"name": "r²SCAN, with Löwdin's projections of the states", "program": "our DFT code", "known_error": "In our tests on 61 crystals, our DFT code and VASP agreed within 0.05 eV on a centre and 1 point on a share nine times in ten, but another choice of orbitals often changes a share by 10 to 60% of itself, and typically moves a centre by 0.1 eV, or by 0.3 for an early metal's d and 0.7 for a metal's p."}, "notes": ["Our DFT code projects the states on free atoms' orbitals, made orthogonal by Löwdin's method, and our own script averages over energy, so counts and shares are approximate.", "A shell's centre is the mean energy of the middle 80% of its filled states, over all its element's atoms, and its marks are the means around their 10% and 90% points. Its count includes its share of the bonds, so a formally empty shell has one too.", "Energies are from the Fermi level, and states are counted down to −12 eV, or −17 for Ga 4s, Ga 4p and Se 4p. A shell may have gaps between its marks, so its centre is a mean and needn't be a level. Weight in a distant band can pull a mark far out, and the centre too.", "Densities of states are of both spins, and are converged to about 5%, except beside narrow peaks and in dips. Those at the Fermi level are averaged over about 0.1 eV, so beside a steep edge they take in its tail.", "The rest of the states lies in shells that aren't named, such as most elements' outer s, or in no orbital, as between the atoms. Most metals' empty p shells aren't projected on, so their neighbours' counts and shares take in part of that weight.", "These states are calculated without spin–orbit coupling, which would split Se 4p."], "structure": {"cell": {"a": 5.313, "c": 5.805}, "sites": [["Cu", "1a", 0, 0, 0], ["Ga", "2f", 0.5, 0, 0.5], ["Se", "4n", 0.2614, 0.2614, 0.2388]], "relaxed_in": "r²SCAN", "starting_structure": "a calculated one, made by putting other elements into a structure from the Materials Project or the Crystallography Open Database and relaxing it with the learned potential PET-OMat"}, "values": {"filled_shells": {"Cu 3d": {"electrons_per_atom": 9.6, "centre_eV": -2.05, "lower_mark_eV": -3.3, "upper_mark_eV": -0.7}, "Ga 4s": {"electrons_per_atom": 1.0, "centre_eV": -7.28, "lower_mark_eV": -13.6, "upper_mark_eV": -4.2}, "Ga 4p": {"electrons_per_atom": 1.7, "centre_eV": null, "lower_mark_eV": null, "upper_mark_eV": -1.6}, "Se 4p": {"electrons_per_atom": 4.5, "centre_eV": -2.75, "lower_mark_eV": -5.6, "upper_mark_eV": -0.6}}, "states_at_the_fermi_level_per_eV_per_atom": 0.58, "mean_states_per_eV_per_atom_in_ranges_from_the_fermi_level": {"−1.5 to 0 eV": 0.72, "−0.3 to 0 eV": 0.64, "0 to 0.3 eV": 0.47, "0 to 1.5 eV": 0.095}, "shares_at_the_fermi_level_percent": {"Se 4p": 73, "Cu 3d": 22, "Ga 4p": 2, "the rest": 3}, "states_at_the_fermi_level_per_eV_per_atom_of_its_element": {"Cu 3d": 0.91, "Ga 4s": 0.008, "Ga 4p": 0.037, "Se 4p": 0.74}}, "ground_state": {"method": "r²SCAN", "program": "our DFT code", "energy_above_hull_meV_per_atom": 38, "magnetic_order": "none"}, "notes_on_the_results": {"notes": ["Part of Ga 4p lies far down, among the s bands, which pull its lower mark down to −13.1 eV, and can pull its centre too, which comes out at −5.75 eV, so neither is given as a value.", "Within 1.5 eV of the Fermi level the density of states, per eV and atom and averaged over about 0.1 eV, is highest (0.92) at the lower end of that range. Within 1.5 eV of the Fermi level it is lowest (0.000) at +1.10 eV."]}, "run_times": {"this_property": ["Our DFT code, r²SCAN single point with density of states (7 atoms, 294 k-points, 2,028-point k-mesh for the density of states): 24 s on 16 vCPUs (AMD EPYC)."]}}